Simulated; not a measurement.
{"formula": "MnAu2F8", "space_group": "P-1", "property": "Mössbauer parameters", "of": {"nucleus": "197Au"}, "method": {"name": "r²SCAN+rVV10", "program": "dft", "known_error": "Those of linear gold(I) were 11 to 38% too small, and those of square-planar gold(III) up to 1.9 mm/s off, most of all where the measured one is near zero. These runs use the DFT code's usual PAW data, as the ground state did."}, "notes": ["The hyperfine field rests on the calculated magnetic order, leaves out its orbital and dipolar parts, which can be as large, and isn't given as a value. It has hardly been tested at this nucleus, and may be several times off.", "Spin–orbit coupling is left out, which can move the gradients at and beside Au. In our tests it moved some heavy elements' by next to nothing, and Bi's in Bi₂Se₃ by over half.", "The gradients are those of the magnetic state, whose order, uneven filling of the orbitals or slight distortion can give a site a gradient or an asymmetry that the structure's symmetry forbids.", "The line was fitted to shifts from −1.47 to +2.45 mm/s, so one outside that range may be further off.", "The remaining notes are on the crystal's structure and ground state.", "A non-collinear magnetic order, of which none was calculated, may be lower.", "In our tests on five chlorides and bromides, the gap in r²SCAN with a U was up to 1.5 eV too narrow. We have tested no fluoride, whose gap may be several eV too narrow.", "r²SCAN+U+rVV10 can choose the wrong magnetic order, or give one to a crystal that really has none."], "caution": "The crystal's structure or ground state is in some doubt; see the notes after the results.", "values": {"sites": {"Au": {"isomer_shift_mm_per_s": null, "quadrupole_splitting_mm_per_s": -2.25, "Vzz_1e21_V_per_m2": -19.9, "asymmetry": 0.62, "Vzz_axis": "at 85° to its shortest bond (to F)", "contact_hyperfine_field_T": null}}}, "structure": {"cell": {"a": 4.613, "b": 6.176, "c": 6.18, "alpha": 91.98, "beta": 77.57, "gamma": 64.7}, "sites": [["Mn", "1a", 0, 0, 0], ["Au", "2i", 0.4496, 0.3268, 0.6813], ["F", "2i", -0.0163, 0.7945, 0.7981], ["F", "2i", 0.2246, 0.1116, 0.729], ["F", "2i", 0.3265, 0.4519, 0.3971], ["F", "2i", 0.4201, 0.7507, 0.0311]], "relaxed_in": "r²SCAN+U+rVV10 (U = 1.7 eV on Mn)", "starting_structure": "a calculated one from the Alexandria database"}, "ground_state": {"method": "r²SCAN+U+rVV10", "program": "dft", "energy_above_hull_meV_per_atom": 78, "magnetic_order": "antiferromagnetic"}, "notes_on_the_results": {"notes": ["The parameters are for atoms at rest. Velocities are for the γ ray of 77.3 keV. They are calculated without the U, on the structure and in the magnetic order that r²SCAN+U+rVV10 gave. The splitting has the sign of eQVzz, for the ground level's tabulated quadrupole moment Q of +547 mb (Stone, IAEA, INDC(NDS)-0833, 2021).", "At Au the isomer shift comes out as −3.31 mm/s.", "At Au the calculation gives a contact hyperfine field of size 89.8 T.", "By Löwdin's projections in the DFT code, Au's d orbitals hold 9.05 electrons, and dxy + dx²−y² − (dxz + dyz)/2 − dz² is −0.72, with z along the axis of Vzz. These counts move charge from anions to cations, so they compare only between sites with like neighbours, and to about 0.03 electron. A positive imbalance makes Vzz more positive, but uneven p orbitals, which aren't counted, often outweigh it.", "The isomer shift is against a source in Pt, from the density at the nucleus by a straight line that is fitted to the measured shifts of 12 sites. It misses those by nearly a fifth of their range, so the shift isn't given as a value.", "The remaining notes are on the crystal's structure and ground state.", "Another structure of this formula, one built by analogy with a form of NiAu₂F₈, in space group P2_1/c, lies 58 meV per atom below the crystal.", "The electrons with a U may settle in several states, and this is the lowest that a search found in this cell."]}, "run_times": {"this_property": ["r²SCAN+rVV10 single point with electric field gradients (22 atoms, 140 k-points, spin-polarised): 46 s on 16 vCPUs (Intel Xeon).", "r²SCAN+rVV10 single point, 3 runs (22 atoms, spin-polarised): from 28 s (36 k-points) to 77 s (140 k-points) on 16 vCPUs (AMD EPYC), summing to 2.8 min.", "Together these used 57 vCPU-minutes."]}}